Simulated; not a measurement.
{"formula": "Cr5Fe3", "space_group": "Cmmm", "property": "plasma frequency and Fermi velocity", "method": {"name": "r²SCAN", "program": "The DFT code and BoltzTraP2 26.3.1", "known_error": "In our tests on 28 metals, its plasma frequencies missed the measured ones by 13% in the median and were mostly too high, most of all in the magnets Fe and FeSn, at 1.7 and 2.6 times the measured."}, "notes": ["BoltzTraP2 interpolated the bands from 3248 irreducible k-points. The sums over the Fermi surface are at 300 K, without spin–orbit coupling. The plasma frequency is Drude's, unscreened. All electrons are taken to have one mean free path λ, which isn't calculated. Correlations that make electrons heavier are left out.", "These are the figures of the magnetic order that is given, and can change much with that order.", "The remaining notes are on the crystal's structure and ground state.", "r²SCAN puts the magnetic metals Cr, Fe and Co too low in energy beside many of their compounds, so one that has been made can seem unstable, most of all where that element is among its competing phases.", "r²SCAN can give a metal moments that are too large, or that the real one lacks, and can choose the wrong order."], "structure": {"cell": {"a": 2.945, "b": 4.195, "c": 16.329}, "sites": [["Cr", "2a", 0, 0, 0], ["Cr", "4k", 0, 0, 0.2562], ["Cr", "4l", 0, 0.5, 0.128], ["Fe", "2d", 0, 0, 0.5], ["Fe", "4l", 0, 0.5, 0.38]], "relaxed_in": "r²SCAN", "starting_structure": "a calculated one from the Alexandria database"}, "values": {"plasma_frequency_eV": 1.99, "rms_fermi_velocity_1e5_m_per_s": 2.22, "resistivity_times_mean_free_path_1e-16_ohm_m2": 29.6, "lowest_plasma_frequency_eV": 1.12, "highest_plasma_frequency_eV": 2.69, "resistivity_times_mean_free_path_along_best_axis_1e-16_ohm_m2": 15.6, "resistivity_times_mean_free_path_along_worst_axis_1e-16_ohm_m2": 121}, "ground_state": {"method": "r²SCAN", "program": "dft", "energy_above_hull_meV_per_atom": 170, "magnetic_order": "antiferromagnetic"}, "notes_on_the_results": {"notes": ["The plasma frequency is 2.69 eV along a, 1.83 along b and 1.12 along c, with a root mean square of 1.99. On their own k-mesh, these sums have 0.39 states per eV and atom at the Fermi level.", "The resistivity times λ is 15.6 × 10⁻¹⁶ Ω m² along a, 34.8 along b and 121 along c, with a harmonic mean of 29.6."]}, "run_times": {"this_property": ["r²SCAN single point with band energies, 22 runs (16 atoms, 540 k-points, spin-polarised): from 32 s (bands at 84 k-points) to 77 s (bands at 320 k-points) on 16 vCPUs (AMD EPYC), summing to 20 min.", "BoltzTraP2, band interpolation and Boltzmann transport, 4 runs (16 atoms): from 6 s (24 bands, 84 irreducible k-points) to 15 s (26 bands, 1,258 irreducible k-points) on 4 vCPUs (AMD EPYC), summing to 35 s.", "BoltzTraP2, band interpolation and Boltzmann transport (16 atoms, 26 bands, 3,248 irreducible k-points): 48 s on 32 vCPUs (AMD EPYC).", "Together these used 5.8 vCPU-hours."]}}